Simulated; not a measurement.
{"formula": "CaTi5O11", "space_group": "Pnma", "property": "electric field gradients and quadrupole couplings", "method": {"name": "r²SCAN", "program": "dft", "known_error": "In our tests on 74 crystals, 83 quadrupole couplings of various elements lay typically 10% from the measured ones, and within 25% four times in five, though small ones can be far off."}, "notes": ["The gradients are for atoms at rest. Vzz is the tensor's principal value of largest size. A coupling is the size of eQVzz/h, for the isotope's tabulated quadrupole moment Q (Stone, IAEA, INDC(NDS)-0833, 2021). A site's number counts its element's sites in the structure's order.", "The remaining notes are on the crystal's structure and ground state.", "In a wide-gap oxide of Ti, V, Nb, Ta, Mo or W, the gap in r²SCAN is typically 0 to 15% below the measured edge of absorption, by our tests."], "caution": "Some of these results are doubtful; see the notes after them.", "structure": {"cell": {"a": 12.047, "b": 17.791, "c": 3.767}, "sites": [["Ca", "4c", 0.1191, 0.25, 0.0066], ["Ti", "4c", 0.4067, 0.25, 0.973], ["Ti", "8d", 0.0668, 0.0775, 0.5004], ["Ti", "8d", 0.2283, 0.5752, 0.5006], ["O", "4c", 0.4235, 0.25, 0.5015], ["O", "8d", 0.0456, 0.1779, 0.5013], ["O", "8d", 0.0793, 0.5452, 0.5003], ["O", "8d", 0.1062, 0.0765, 0.0007], ["O", "8d", 0.2098, 0.675, 0.4993], ["O", "8d", 0.2403, 0.0544, 0.5005]], "relaxed_in": "r²SCAN", "starting_structure": "a calculated one from the Materials Cloud three-dimensional crystals database, as copied in the data set Massive Atomic Diversity"}, "values": {"sites": {"Ca": {"Vzz_1e21_V_per_m2": -2.31, "asymmetry": 0.27, "isotope": "43Ca", "quadrupole_coupling_size_MHz": 2.27, "highest_NQR_line_MHz": 0.484}, "Ti1": {"Vzz_1e21_V_per_m2": -8.21, "asymmetry": 0.38, "Vzz_axis": "towards a neighbouring O", "isotope": "49Ti", "quadrupole_coupling_size_MHz": 49.0, "highest_NQR_line_MHz": 10.3}, "Ti2": {"Vzz_1e21_V_per_m2": 1.52, "asymmetry": 0.1, "Vzz_axis": "towards a neighbouring O", "isotope": "49Ti", "quadrupole_coupling_size_MHz": 9.09, "highest_NQR_line_MHz": 1.95}, "Ti3": {"Vzz_1e21_V_per_m2": -2.81, "asymmetry": 0.47, "Vzz_axis": "towards a neighbouring O", "isotope": "49Ti", "quadrupole_coupling_size_MHz": 16.8, "highest_NQR_line_MHz": 3.51}, "O1": {"Vzz_1e21_V_per_m2": 1.24, "asymmetry": 0.55, "isotope": "17O", "quadrupole_coupling_size_MHz": 0.765, "highest_NQR_line_MHz": 0.218}, "O2": {"Vzz_1e21_V_per_m2": 2.56, "asymmetry": 0.88, "isotope": "17O", "quadrupole_coupling_size_MHz": 1.58, "highest_NQR_line_MHz": 0.427}, "O3": {"Vzz_1e21_V_per_m2": 1.33, "asymmetry": 0.98, "isotope": "17O", "quadrupole_coupling_size_MHz": 0.821, "highest_NQR_line_MHz": 0.218}, "O4": {"Vzz_1e21_V_per_m2": 2.75, "asymmetry": 0.8, "isotope": "17O", "quadrupole_coupling_size_MHz": 1.7, "highest_NQR_line_MHz": 0.465}, "O5": {"Vzz_1e21_V_per_m2": 1.36, "asymmetry": 0.78, "isotope": "17O", "quadrupole_coupling_size_MHz": 0.843, "highest_NQR_line_MHz": 0.231}, "O6": {"Vzz_1e21_V_per_m2": -1.89, "asymmetry": 0.97, "isotope": "17O", "quadrupole_coupling_size_MHz": 1.17, "highest_NQR_line_MHz": 0.312}}}, "ground_state": {"method": "r²SCAN", "program": "dft", "energy_above_hull_meV_per_atom": 1, "magnetic_order": "none"}, "notes_on_the_results": {"notes": ["Where the asymmetry is near 1, Vzz's sign and axis say little."]}, "run_times": {"this_property": ["r²SCAN single point with electric field gradients (68 atoms, 60 k-points): 40 s on 16 vCPUs (AMD EPYC)."]}}